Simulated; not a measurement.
{"step": "SiFCH3* → CH3* + SiF*", "face": "Pt(111)", "about": "Part of a network of reactions for the thermal atomic layer deposition of Pt on itself. The slab was cut from the crystal at rev-vdW-DF2's lattice (a = 3.954 Å), and is 6.8 Å thick, with its lowest 50% of atoms held. In rev-vdW-DF2's tests of this slab with Cl, CO and an adatom, a finer k-mesh than the energies' moved an energy of adsorption by up to 0.02 eV (1.5%), a wider cell (where the site was the same) by 0.03 eV (1.7%), and more held layers by 0.04 eV (2.7%), where the percentages are of those energies' mean size.", "method": "Plane-wave PAW DFT in our DFT code. rev-vdW-DF2 made the structures and vibrations, from starts that learned potentials proposed, and r²SCAN+rVV10, optB88-vdW and RPBE are single points on those structures. optB88-vdW is close kin to rev-vdW-DF2, so their agreement shows little, and RPBE has no dispersion, so it binds large fragments too weakly. A star marks what is adsorbed. Each fragment is alone in its cell on a clean face, where a film that grows is crowded and rough. Energies are electronic, with no zero-point energy unless they say so. The slab is Pt76, with its lowest 38 atoms held, in a cell of 1.29 nm² by 25 Å, with a dipole correction. Its k-mesh is 2×2 shifted for structures and 3×3 shifted for energies, which are extrapolated from a Gaussian smearing of 0.2 eV. Each energy had a search for lower electronic states. rev-vdW-DF2's also tested for a magnet, and the other methods have spin only where it found one. Wavenumbers are with the slab held still, so by the reduced mass the stretch of a bond to one of its atoms is too low, by up to about half where that atom is much the lighter. Reactants and products are each at their lowest found, and apart, from runs that aren't among those timed here. Atoms count as bonded within 1.22 times the sum of their covalent radii plus 0.1 Å, and hollows of different stacking aren't told apart.", "search": "The learned potential PET-MAD began 18 scans and 40 guesses with the bonds half made, and refined the lowest, which it also tried at 24 other places. Another learned potential climbed from 32 copies of the lowest tops. DFT tried 2 of the lowest paths, and a lower one may exist. Moves between sites and conformers are taken to be faster than the step. One calculator jumped between all these structures, which is the likely cause of any warning on its trajectory's energy.", "known_errors": ["Against 15 barriers of small molecules on Ru, Rh, Ir and NiAl, derived from measurements (three are those of functionals that match molecular beams, one of them RPBE), the mean absolute error was 0.41 eV (46% of the mean size) in rev-vdW-DF2, 0.50 (55%) in r²SCAN+rVV10, 0.35 (39%) in optB88-vdW and 0.16 (18%) in RPBE. On average rev-vdW-DF2 put the 7 from the gas 0.56 eV (77%) too low, the 5 splittings on the surface 0.29 eV (31%) too low and the 3 recombinations 0.28 eV (22%) too high. In rev-vdW-DF2, 29 differences between them of over 0.2 eV (0.87 on average) were 58% off, and 86% had the right sign. So rev-vdW-DF2 missed our pass mark (0.2 eV and 25%, with differences under 50% off and 85% right in sign). RPBE met it. Trends between faces are barely tested. No measured case had a halogen, a precursor or a large ligand, or was on Mo or a silicide.", "A random 162 steps were searched again on PET-MAD alone, about three times as hard and from another seed. In rev-vdW-DF2 its top was over 0.1 eV lower (about 14% of a typical barrier) in 24, and that much higher in 11. Only 10 of the lower ones were converged saddles that lead to the products, and those were at most 0.5 eV lower.", "As a test of the program alone, VASP made r²SCAN+rVV10 single points on the same structures for 1099 steps of smaller fragments without spin. Its barriers differed from our DFT code's by a mean 0.004 eV (0.6% of their mean size), and by at most 0.03."], "outcome": "The top is a saddle that was converged on DFT's forces, with a negative curvature along its mode. DFT relaxations from its two sides gave the structures before and after it. Those could stop at 0.05 eV/Å, so either may be a shelf and no true minimum.", "top_above_the_reactants_eV": {"rev-vdW-DF2": 0.54, "r²SCAN+rVV10": 0.45, "optB88-vdW": 0.65, "RPBE": 0.73, "range": "0.28 eV, 47% of their mean size (0.20 eV without RPBE)"}, "reaction_energy_eV": {"rev-vdW-DF2": -0.24, "r²SCAN+rVV10": -0.35, "optB88-vdW": -0.18, "RPBE": -0.09, "range": "0.26 eV, 121% of their mean size (0.17 eV without RPBE)", "signs": "agree"}, "rates": {"about": "By transition-state theory, at kT/h over the highest in free energy of the top and the two sides, with no tunnelling, diffusion or count of equivalent paths. Where two fragments meet, a constant is per site, and is to be multiplied by both coverages. The adsorbate's atoms vibrate harmonically on a rigid slab, with imaginary modes and those under 50 cm⁻¹ raised to that, which understates the entropy of what is loosely bound.", "°C": [200, 300, 400], "forward": {"rev-vdW-DF2_zero_point_change_to_the_top_eV": -0.02, "rev-vdW-DF2_prefactor_over_the_top_at_300_°C_per_s": "9.8e+11", "log10_rate_constant_per_s": {"rev-vdW-DF2": [6.4, 7.4, 8.1], "r²SCAN+rVV10": [7.4, 8.2, 8.8], "optB88-vdW": [5.2, 6.4, 7.3], "RPBE": [4.4, 5.7, 6.7], "range": [3.0, 2.5, 2.1], "range_without_RPBE": [2.2, 1.8, 1.5]}}, "backward": {"rev-vdW-DF2_zero_point_change_to_the_top_eV": -0.02, "rev-vdW-DF2_prefactor_over_the_top_at_300_°C_per_s": "8.2e+11", "log10_rate_constant_per_s": {"rev-vdW-DF2": [3.7, 5.2, 6.2], "r²SCAN+rVV10": [3.6, 5.1, 6.1], "optB88-vdW": [3.2, 4.7, 5.8], "RPBE": [3.3, 4.8, 5.9], "range": [0.5, 0.5, 0.4], "range_without_RPBE": [0.5, 0.5, 0.4]}}}, "in_rev-vdW-DF2": {"apart": {"SiFCH3*": "Si to 2 Pt", "CH3*": "C to 1 Pt", "SiF*": "Si to 3 Pt"}, "along_the_path": {"before": {"eV_against_the_top_on_the_structures_mesh": -0.54, "parting_C1–Si5_Å": 1.87, "bonded": "Si to 2 Pt"}, "top": {"eV_against_the_top_on_the_structures_mesh": 0.0, "parting_C1–Si5_Å": 2.15, "bonded": "C to 1 Pt; Si to 3 Pt"}, "after": {"eV_against_the_top_on_the_structures_mesh": -0.3, "parting_C1–Si5_Å": 2.92, "bonded": "C to 1 Pt; Si to 3 Pt"}}, "at_the_top": {"bonds_to_the_slab_Å": {"C1–Pt(s)": [2.27], "Si5–Pt(s)": [2.28, 2.28, 2.4]}, "own_bonds_Å": {"C1–H2": 1.1, "C1–H3": 1.1, "C1–H4": 1.1, "C1–Si5": 2.15, "Si5–F6": 1.6}, "bader_charge_e": 1.22, "bader_charges_e": {"C1": -0.46, "H2": 0.06, "H3": 0.06, "H4": 0.1, "Si5": 2.3, "F6": -0.84}, "work_function_eV": {"clean": 5.95, "with_it": 5.58}, "d_band_centre_of_the_bonded_atoms_when_clean_eV": -2.18, "largest_move_of_a_slab_atom_Å": 0.19, "wavenumbers_cm-1": "156i 85 122 176 213 231 293 333 391 629 758 868 1174 1361 1388 2925 2981 3034", "structure_Å": "C1 0.00 0.00 2.44; H2 0.74 -0.58 3.02; H3 -0.93 0.17 3.01; H4 0.45 0.99 2.27; Si5 -0.80 -1.84 1.67; F6 -1.05 -2.40 3.15; Pt(s) -0.06 -0.11 0.18; Pt(s) 0.32 -3.04 0.08; Pt(s) -2.44 -1.84 0.08"}}, "run_times": ["a search for a fragment's poses with the learned potential PET-MAD (82 atoms): 529 s on 16 vCPUs (AMD EPYC).", "a search for a step's saddles with the learned potential PET-MAD (82 atoms): 1,005 s on 16 vCPUs (Intel Xeon).", "rev-vdW-DF2 search for a saddle and its ends in our DFT code, with the learned potential PET-MAD choosing the steps, 2 runs (82 atoms): 640 to 871 s each on 16 vCPUs (Intel Xeon).", "rev-vdW-DF2 relaxation of a slab in our DFT code (76 atoms): 85 s on 16 vCPUs (Intel Xeon).", "rev-vdW-DF2 single point on a slab in our DFT code, with a search for lower electronic states, 3 runs (76 to 82 atoms): 26 to 1,578 s each on 16 vCPUs (AMD EPYC, Intel Xeon).", "r²SCAN+rVV10 single point on a slab in our DFT code, with a search for lower electronic states, 2 runs (76 to 82 atoms): 201 to 330 s each on 16 vCPUs (AMD EPYC).", "optB88-vdW single point on a slab in our DFT code, with a search for lower electronic states, 2 runs (76 to 82 atoms): 106 to 157 s each on 16 vCPUs (AMD EPYC, Intel Xeon).", "RPBE single point on a slab in our DFT code, with a search for lower electronic states, 2 runs (76 to 82 atoms): 83 to 88 s each on 16 vCPUs (Intel Xeon).", "searches for saddles and their ends with a learned potential, and not DFT (82 atoms): 15 s on one shared H100.", "rev-vdW-DF2 force constants of an adsorbate by finite differences in our DFT code (82 atoms): 1,156 s on 16 vCPUs (Intel Xeon)."]}